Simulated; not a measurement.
{"formula": "Ni6ZnB2", "space_group": "Immm", "property": "orbital make-up of the electronic states", "method": {"name": "r²SCAN, with Löwdin's projections of the states", "program": "our DFT code", "known_error": "In our tests on 61 crystals, our DFT code and VASP agreed within 0.05 eV on a centre and 1 point on a share nine times in ten, but another choice of orbitals often changes a share by 10 to 60% of itself, and typically moves a centre by 0.1 eV, or by 0.3 for an early metal's d and 0.7 for a metal's p."}, "notes": ["Our DFT code projects the states on free atoms' orbitals, made orthogonal by Löwdin's method, and our own script averages over energy, so counts and shares are approximate.", "A shell's centre is the mean energy of the middle 80% of its filled states, over all its element's atoms, and its marks are the means around their 10% and 90% points. Its count includes its share of the bonds, so a formally empty shell has one too.", "In our tests against measurement (in arXiv:1505.05245 and arXiv:2007.11150), r²SCAN put the d states of Zn and Cd 1.6 to 3.2 eV too high.", "Energies are from the Fermi level, and states are counted down to −12 eV, or −17 for Zn 3d and B 2p. A shell may have gaps between its marks, so its centre is a mean and needn't be a level. Weight in a distant band can pull a mark far out, and the centre too.", "Densities of states are of both spins, and are converged to about 5%, except beside narrow peaks and in dips. Those at the Fermi level are averaged over about 0.1 eV, so beside a steep edge they take in its tail.", "The rest of the states lies in shells that aren't named, such as most elements' outer s, or in no orbital, as between the atoms. Most metals' empty p shells aren't projected on, so their neighbours' counts and shares take in part of that weight."], "values": {"filled_shells": {"Ni 3d": {"electrons_per_atom": 8.9, "centre_eV": -2.12, "lower_mark_eV": -4.3, "upper_mark_eV": -0.7}, "Zn 3d": {"electrons_per_atom": 9.9, "centre_eV": -7.56, "lower_mark_eV": -7.8, "upper_mark_eV": -6.6}, "B 2p": {"electrons_per_atom": 2.8, "centre_eV": -5.34, "lower_mark_eV": -8.7, "upper_mark_eV": -2.5}}, "states_at_the_fermi_level_per_eV_per_atom": 0.46, "mean_states_per_eV_per_atom_in_ranges_from_the_fermi_level": {"−1.5 to 0 eV": 1.54, "−0.3 to 0 eV": 0.47, "0 to 0.3 eV": 0.43, "0 to 1.5 eV": 0.39}, "shares_at_the_fermi_level_percent": {"Ni 3d": 77, "B 2p": 10, "the rest": 13}, "states_at_the_fermi_level_per_eV_per_atom_of_its_element": {"Ni 3d": 0.54, "Zn 3d": 0.01, "B 2p": 0.2}}, "structure": {"cell": {"a": 6.635, "b": 6.911, "c": 7.483}, "sites": [["Ni", "8l", 0, 0.2141, 0.241], ["Ni", "8m", 0.3034, 0, 0.3224], ["Ni", "8n", 0.2942, 0.1914, 0], ["Zn", "2a", 0, 0, 0], ["Zn", "2c", 0.5, 0.5, 0], ["B", "4g", 0, 0.3501, 0], ["B", "4j", 0.5, 0, 0.1207]], "relaxed_in": "r²SCAN", "starting_structure": "a calculated one from the Alexandria database"}, "ground_state": {"method": "r²SCAN", "program": "our DFT code", "energy_above_hull_meV_per_atom": 59, "magnetic_order": "none"}, "notes_on_the_results": {"notes": ["Within 1.5 eV of the Fermi level the density of states, per eV and atom and averaged over about 0.1 eV, is highest (2.35) at −1.35 eV. Within 1.5 eV of the Fermi level it is lowest (0.30) at the upper end of that range."]}, "run_times": {"this_property": ["Our DFT code, r²SCAN single point with density of states (18 atoms, 8×8×8 k-mesh, 14×14×14 k-mesh for the density of states): 2.0 min on 16 vCPUs (Intel Xeon)."]}}